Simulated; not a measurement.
{"formula": "K3Sc2MoO6", "space_group": "C2/m", "property": "electric field gradients and quadrupole couplings", "method": {"name": "r²SCAN+U (U = 2.7 eV on Mo)", "program": "dft", "known_error": "In our tests on 74 crystals, none a known magnet or with a U, 83 quadrupole couplings lay typically 10% from the measured ones, but small ones can be far off, and in four salts with nearly degenerate d orbitals Fe's Mössbauer splittings were mostly 1.6 to 3 times too large."}, "notes": ["The gradients are for atoms at rest. Vzz is the tensor's principal value of largest size. A coupling is the size of eQVzz/h, for the isotope's tabulated quadrupole moment Q (Stone, IAEA, INDC(NDS)-0833, 2021). A site's number counts its element's sites in the structure's order.", "The gradients are those of the magnetic state, whose order, uneven filling of the orbitals or slight distortion can give a site a gradient or an asymmetry that the structure's symmetry forbids. Where it makes a site's atoms differ, the largest is given. An NQR line leaves out the hyperfine field of that order, which would split it.", "The remaining notes are on the crystal's structure and ground state.", "The gap in r²SCAN+U may be too narrow, but a U on Mo or W can also open a gap in a crystal that is really a metal.", "r²SCAN+U can choose the wrong magnetic order, or give one to a crystal that really has none."], "caution": "The crystal's structure or ground state is in some doubt; see the notes after the results.", "structure": {"cell": {"a": 5.585, "b": 9.671, "c": 6.351, "beta": 107.03}, "sites": [["K", "2a", 0, 0, 0], ["K", "4g", 0, 0.3353, 0], ["Sc", "4h", 0, 0.1668, 0.5], ["Mo", "2d", 0, 0.5, 0.5], ["O", "4i", 0.2215, 0, 0.6792], ["O", "8j", 0.229, 0.3309, 0.6796]], "relaxed_in": "r²SCAN+U (U = 2.7 eV on Mo)", "starting_structure": "a calculated one from the Alexandria database"}, "values": {"sites": {"K1": {"Vzz_1e21_V_per_m2": -5.92, "asymmetry": 0.03, "isotope": "39K", "quadrupole_coupling_size_MHz": 8.64, "highest_NQR_line_MHz": 4.32}, "K2": {"Vzz_1e21_V_per_m2": -5.92, "asymmetry": 0.02, "isotope": "39K", "quadrupole_coupling_size_MHz": 8.63, "highest_NQR_line_MHz": 4.32}, "Sc": {"Vzz_1e21_V_per_m2": 2.98, "asymmetry": 0.01, "Vzz_axis": "at 59° to its shortest bond (to O)", "isotope": "45Sc", "quadrupole_coupling_size_MHz": 15.9, "highest_NQR_line_MHz": 3.4}, "Mo": {"Vzz_1e21_V_per_m2": 2.77, "asymmetry": 0.04, "isotope": "95Mo", "quadrupole_coupling_size_MHz": 1.47, "highest_NQR_line_MHz": 0.442}, "O1": {"Vzz_1e21_V_per_m2": 3.46, "asymmetry": 0.16, "isotope": "17O", "quadrupole_coupling_size_MHz": 2.14, "highest_NQR_line_MHz": 0.638}, "O2": {"Vzz_1e21_V_per_m2": 3.46, "asymmetry": 0.15, "isotope": "17O", "quadrupole_coupling_size_MHz": 2.14, "highest_NQR_line_MHz": 0.639}}}, "ground_state": {"method": "r²SCAN+U", "program": "dft", "energy_above_hull_meV_per_atom": 2, "magnetic_order": "antiferromagnetic"}, "notes_on_the_results": {"notes": ["The remaining notes are on the crystal's structure and ground state.", "The lowest calculated mixture of competing phases rests on the fitted energy of Mo, with which that metal's compounds are usually off by 0.1 eV for each of its atoms, and seldom by over 0.3. Alloys and other metal-rich compounds of Mo are left out in r²SCAN+U, and one of them might lower the mixture."]}, "run_times": {"this_property": ["r²SCAN+U single point with electric field gradients (24 atoms, 147 k-points, spin-polarised): 41 s on 16 vCPUs (Intel Xeon)."]}}